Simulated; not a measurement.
{"formula": "KSrRhCl6", "space_group": "P-31c", "property": "band gap", "method": {"name": "HSE06, without phonons or spin–orbit coupling, but for the values that name the coupling", "program": "dft", "known_error": "In our tests on 13 compounds of Ru, Rh or Os without moments, to which it gave under 2.3 eV, HSE06's gap was always wider than the measured one, by 0.35 eV on average."}, "notes": ["If this gap lies between the filled and the empty d levels of Rh, excitations within that shell can absorb light far below it.", "HSE06's band edges were sought on its k-mesh, at points where the ground state's bands lie at or near their edges, and where its own levels pointed to a narrower gap. So a place that symmetry doesn't fix is usually taken from those bands, and is only rough.", "Coordinates of k are in the reciprocal axes of the conventional cell."], "structure": {"cell": {"a": 6.962, "c": 12.165}, "sites": [["K", "2b", 0, 0, 0], ["Sr", "2c", "1/3", "2/3", 0.25], ["Rh", "2d", "2/3", "1/3", 0.25], ["Cl", "12i", 0.0574, 0.3956, 0.6358]], "relaxed_in": "r²SCAN+rVV10", "starting_structure": "a calculated one from the Alexandria database"}, "values": {"band_gap_eV": 3.67, "gap_type": "direct", "valence_top_at": "near k = (0.59, −0.17, 0.29)", "conduction_bottom_at": "near k = (0.59, −0.17, 0.29)", "least_direct_gap_eV": 3.67, "band_gap_with_spin_orbit_eV": 3.63}, "ground_state": {"method": "r²SCAN+rVV10", "program": "dft", "energy_above_hull_meV_per_atom": 69, "band_gap_eV": 2.28, "magnetic_order": "none"}, "notes_on_the_results": {"notes": ["The valence bands are as high at a point near k = (0.5, −0.22, 0.33), to within 0.01 eV.", "The conduction bands are as low at a point near k = (0.67, −0.33, 0.33), to within 0.01 eV.", "The gap with spin–orbit coupling is HSE06's, less the 0.04 eV that the coupling takes from the gap in r²SCAN on this structure."]}, "run_times": {"this_property": ["HSE06 single point with band energies (18 atoms, 32 k-points, bands at 3 k-points): 32 s on 16 vCPUs (AMD EPYC).", "r²SCAN single point, 2 runs (18 atoms): 15 s (75 k-points) and 29 s (32 k-points) on 4 vCPUs (Intel Xeon).", "r²SCAN single point with band energies, 2 runs (18 atoms, 32 k-points): 12 s (bands at 35 k-points) and 30 s (bands at 26 k-points) on 16 vCPUs (Intel Xeon).", "r²SCAN+SOC single point with band energies (18 atoms, 32 k-points, with a search for the band edges over many further k-points): 25 s on 16 vCPUs (Intel Xeon).", "Together these used 29 vCPU-minutes.", "Of these, the runs added for a study of the band edges with spin–orbit coupling (methods run: r²SCAN, r²SCAN+SOC) used 21 vCPU-minutes.", "A calculation may also rest on runs that weren't added for it."]}}